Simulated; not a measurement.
{"formula": "NiMn2Te2", "space_group": "Ibam", "property": "refractive index and optical absorption", "method": {"name": "r²SCAN+rVV10 by independent particles, moved to HSE06's gap, without excitons, local fields, phonons or spin–orbit coupling", "program": "dft", "known_error": "We have no test on magnets, and in our tests on 54 other crystals with direct gaps over 1.2 eV, it missed the refractive index measured below the gap by 3% on average."}, "notes": ["HSE06 can hold up moments and open a false gap in a compound that is really a metal, as many with one d electron or a mixed valence are.", "The onsets share the error of HSE06's gap. In our tests on 44 magnetic insulators of 3d metals, HSE06 missed the measured gap, mostly an edge of absorption, by 0.7 eV on average, and was usually too wide.", "The remaining notes are on the crystal's structure and ground state.", "Without a U, the gap in r²SCAN+rVV10 of a compound with moments on an open d shell can be several times too narrow.", "r²SCAN+rVV10 can choose the wrong magnetic order, or give one to a crystal that really has none."], "caution": "Some of these results are doubtful; see the notes after them.", "structure": {"cell": {"a": 6.099, "b": 11.679, "c": 5.616}, "sites": [["Ni", "4a", 0, 0, 0.25], ["Mn", "8j", 0.1913, 0.3913, 0], ["Te", "8j", 0.2417, 0.1388, 0]], "relaxed_in": "r²SCAN+rVV10", "starting_structure": "a calculated one from the Alexandria database"}, "values": {"refractive_index_at_long_wavelengths": 3.85, "electronic_permittivity": 14.8, "refractive_index_at_589_nm": 4.41, "refractive_index_at_589_nm_by_polarisation": {"along a": 4.7, "along b": 4.31, "along c": 4.26}, "birefringence_at_long_wavelengths": 0.174, "birefringence_at_589_nm": 0.436, "abbe_number": null, "onset_of_direct_absorption_at_1_per_μm_eV": 1.18, "onset_above_band_gap_eV": 0.46, "onset_of_direct_absorption_at_10_per_μm_eV": 1.72, "direct_absorption_at_589_nm_per_μm": 33, "efficiency_of_an_ideal_solar_cell_0.5_μm_thick_by_direct_absorption_percent": 15.9}, "ground_state": {"method": "r²SCAN+rVV10", "program": "dft", "energy_above_hull_meV_per_atom": 94, "magnetic_order": "antiferromagnetic"}, "notes_on_the_results": {"notes": ["Every transition is moved up by 0.70 eV, which makes the least direct gap 1.10 eV, as in HSE06. The band gap in HSE06 is 0.72 eV, and without phonons nothing is absorbed between the two.", "The transition across r²SCAN+rVV10's least direct gap, at Γ, is weak: its Kane energy 2|p|²/m is 0.36 eV, as a mean over polarisations (0.00 along a, 1.1 along b and 0.00 along c). The first transition at that point whose mean Kane energy is 1 eV or more lies 1.18 eV higher.", "Some polarisation reaches 1 per μm at 1.11 eV, and at 1.65 eV all of them do, a spread of 0.54 eV. By axis, it is first reached at 1.65 eV along a, 1.11 eV along b and 1.44 eV along c.", "Up to 8 eV, the mean ε₂, smoothed by 0.1 eV, has a peak of 18 at 2.6 eV.", "Light of 589 nm lies above the direct gap, so the index there is the real part of a complex one, which we haven't tested and which can change fast with the wavelength. The mean index doesn't rise from 656 nm to 486, where it is 4.68 and 4.45, so it has no Abbe number.", "Sunlight (AM1.5G) offers 59.4 mA/cm² above the band gap of 0.72 eV, of which a film 500 nm thick on a mirror, with no reflection at its front, absorbs 39.8 by direct transitions. With only the radiative loss of a perfect absorber with that gap, a film's efficiency would be 15.9%. With so indirect a gap a real film also absorbs with a phonon's help, as silicon does, and could be far more efficient. That is as uncertain as the absorption near the edge.", "The shift exceeds the gap that it corrects, so the strength of the absorption near the edge is uncertain. Where that absorption is strong, the index is uncertain too, even at long wavelengths. In a magnet one shift for all transitions is crude, and those within an ion's own shell, which colour many such crystals, are missing. If p, d or f levels of Te form a band edge, spin–orbit coupling mixes them, which can brighten a weak or forbidden transition, though not one that parity forbids, and can shrink the spread between polarisations.", "The remaining notes are on the crystal's structure and ground state.", "The crystal's relaxation moved far from the starting structure.", "The crystal's strongest bonds, judged by their lengths, formed layers before its relaxation, and now form a three-dimensional network."]}, "run_times": {"this_property": ["HSE06 single point with band energies, 2 runs (10 atoms, 32 k-points, bands at 6 k-points, spin-polarised): 39 s to 1.9 min each on 16 vCPUs.", "PBEsol+U single point, 2 runs (10 atoms, 16 k-points, spin-polarised): 10 to 12 s each on 4 vCPUs (Intel Xeon).", "PBEsol+U search for the lowest filling of the orbitals (10 atoms, 16 k-points, spin-polarised, light settings): 12 s on 4 vCPUs (Intel Xeon).", "r²SCAN+rVV10 single point with independent-particle optics (10 atoms, 240 k-points, 120-point k-mesh for the optics, 149 bands, k·p interpolation between the k-points, spin-polarised): 45 s on 16 vCPUs (Intel Xeon).", "r²SCAN+rVV10 single point with independent-particle optics (10 atoms, 240 k-points, 1 k-point for the optics, 43 empty bands, spin-polarised): 57 s on 16 vCPUs (AMD EPYC).", "Together these used 71 vCPU-minutes."]}}